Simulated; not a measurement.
{"formula": "La2H4Se", "space_group": "R-3m", "property": "orbital make-up of the electronic states", "method": {"name": "r²SCAN, with Löwdin's projections of the states", "program": "our DFT code", "known_error": "In our tests on 61 crystals, our DFT code and VASP agreed within 0.05 eV on a centre and 1 point on a share nine times in ten, but another choice of orbitals often changes a share by 10 to 60% of itself, and typically moves a centre by 0.1 eV, or by 0.3 for an early metal's d and 0.7 for a metal's p."}, "notes": ["Our DFT code projects the states on free atoms' orbitals, made orthogonal by Löwdin's method, and our own script averages over energy, so counts and shares are approximate.", "A shell's centre is the mean energy of the middle 80% of its filled states, over all its element's atoms, and its marks are the means around their 10% and 90% points. Its count includes its share of the bonds, so a formally empty shell has one too.", "Energies are from the valence-band top, and states are counted down to −12 eV, or −17 for La 5d and Se 4p. A shell may have gaps between its marks, so its centre is a mean and needn't be a level. Weight in a distant band can pull a mark far out, and the centre too.", "The shares of the highest filled and the lowest empty state are means over any states that are degenerate with them. Those within 0.3 eV can differ, since a flatter band nearby can outweigh that state.", "The rest of the states lies in shells that aren't named, such as most elements' outer s, or in no orbital, as between the atoms. Most metals' empty p shells aren't projected on, so their neighbours' counts and shares take in part of that weight.", "The d shell of La is wide enough to take in part of the neighbours' states, so its weight in the filled states can be too high.", "The f shell of La is empty in the free atom, so its count is mixed in from other states, and its weight in the filled states depends much on the projection.", "r²SCAN puts the empty f levels of La too low, so their share of the lowest empty states can be too high.", "These states are calculated without spin–orbit coupling, which would split Se 4p.", "The remaining notes are on the crystal's structure and ground state.", "The gap in r²SCAN is typically 20 to 30% too narrow, by our tests."], "values": {"filled_shells": {"La 5d": {"electrons_per_atom": 1.9, "centre_eV": -2.27, "lower_mark_eV": null, "upper_mark_eV": -1.3}, "La 4f": {"electrons_per_atom": 0.2, "centre_eV": -1.49, "lower_mark_eV": -2.6, "upper_mark_eV": -0.6}, "H 1s": {"electrons_per_atom": 1.1, "centre_eV": -2.23, "lower_mark_eV": -3.6, "upper_mark_eV": -1.1}, "Se 4p": {"electrons_per_atom": 4.6, "centre_eV": -1.79, "lower_mark_eV": -3.2, "upper_mark_eV": -1.1}}, "shares_within_0.3_eV_of_the_valence_band_top_percent": {"H 1s": 62, "La 4f": 18, "Se 4p": 10, "La 5d": 8, "the rest": 2}, "shares_within_0.3_eV_of_the_conduction_band_bottom_percent": {"La 5d": 55, "La 4f": 34, "Se 4p": 4, "H 1s": 2, "the rest": 5}, "shares_of_the_highest_filled_state_percent": {"H 1s": 73, "La 4f": 24, "Se 4p": 1, "the rest": 2}, "shares_of_the_lowest_empty_state_percent": {"La 5d": 52, "La 4f": 36, "H 1s": 4, "the rest": 8}}, "structure": {"cell": {"a": 4.054, "c": 22.741}, "sites": [["La", "6c", 0, 0, 0.2431], ["H", "6c", 0, 0, 0.1361], ["H", "6c", 0, 0, 0.4328], ["Se", "3a", 0, 0, 0]], "relaxed_in": "r²SCAN", "starting_structure": "a calculated one, made by putting other elements into a structure from the Materials Project or the Crystallography Open Database and relaxing it with the learned potential PET-OMat"}, "ground_state": {"method": "r²SCAN", "program": "our DFT code", "energy_above_hull_meV_per_atom": 0, "magnetic_order": "none"}, "notes_on_the_results": {"notes": ["Part of La 5d lies far down, among the s bands, which pull its lower mark down to −6.1 eV, so that isn't given as a value."]}, "run_times": {"this_property": ["Our DFT code, r²SCAN single point with density of states (7 atoms, 7×7×7 k-mesh, 16×16×16 k-mesh for the density of states): 6 s on 16 vCPUs (AMD EPYC)."]}}